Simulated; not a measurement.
{"formula": "CuAs2O4", "space_group": "P4_2/mbc", "property": "a first look at the phonon spectrum and its stability", "method": {"name": "harmonic phonons in a learned potential, starting from the crystal as relaxed in r²SCAN", "program": "the learned potential PET-OMat", "settings": {"potential": "PET-OMat"}, "run_in": "PET-OMat", "by_quantity": ["standard entropy: PET-OMat, harmonic, on a structure that the potential relaxed and DFT didn't, at 298 K", "heat capacity: PET-OMat, harmonic, at constant volume, on a structure that the potential relaxed and DFT didn't, at 298 K", "highest phonon at Γ without LO–TO splitting: PET-OMat, harmonic, on a structure that the potential relaxed and DFT didn't"], "in_general": "The potential, and not DFT, relaxes the crystal. Force constants come from moving each atom in a supercell. A potential has no electric fields or spins, so the LO–TO splitting is missing. In PET-MAD, 14 of 217 non-magnetic crystals known at room temperature have imaginary modes, and nine in ten of the stable ones' entropies lie within 8% of measured ones (CRC Handbook; Robie and Hemingway, 1995). The potential gives the forces, and no DFT is run. Our own scripts relax the crystal, and find the force constants and frequencies at the calculated wavevectors. phonopy interpolates, and the scripts sum over its modes."}, "notes": ["Dispersion: every mode's frequency in cm⁻¹ along three lines from Γ, in the reciprocal axes of the conventional cell, up to the wave that doubles the primitive cell. A point with * is interpolated."], "caution": "Some of these results are doubtful; see the notes after them.", "structure": {"cell": {"a": 8.683, "c": 5.543}, "sites": [["Cu", "4d", 0, 0.5, 0.25], ["As", "8h", 0.1587, 0.2035, 0], ["O", "8g", 0.2047, 0.7047, 0.25], ["O", "8h", 0.1222, 0.4039, 0]], "relaxed_in": "r²SCAN", "starting_structure": "a measured one from the Crystallography Open Database"}, "values": {"has_no_imaginary_phonon_by_a_learned_potential": true, "lowest_optical_phonon_at_Γ_(negative_if_imaginary)_by_a_learned_potential_in_cm⁻¹": 11, "highest_phonon_at_Γ_without_the_LO_shift_by_a_learned_potential_in_cm⁻¹": 744, "lowest_phonon_among_the_waves_that_double_the_cell_(negative_if_imaginary)_by_a_learned_potential_in_cm⁻¹": 18, "most_imaginary_phonon_(negative_or_0_if_there_is_none)_by_a_learned_potential_in_cm⁻¹": 0, "top_of_the_phonon_spectrum_by_a_learned_potential_in_cm⁻¹": 744, "mean_phonon_frequency_by_a_learned_potential_in_cm⁻¹": 312, "ratio_of_the_lowest_phonon_gap's_upper_edge_to_its_lower_(1_if_there_is_no_gap)_by_a_learned_potential": 1.18, "zero-point_energy_by_a_learned_potential_in_meV_per_atom": 58.1, "vibrational_entropy_at_298_K_by_a_learned_potential_in_J/(K·mol_of_atoms)": 26.7, "harmonic_heat_capacity_at_298_K_by_a_learned_potential_in_J/(K·mol_of_atoms)": 19.9}, "notes_on_the_results": {"notes": ["Harmonic phonons in the learned potential PET-OMat, which learned PBE, from moving each atom in a supercell at least 11 Å across. The potential itself relaxed the crystal, to 16.76 Å³ per atom (12% more than in r²SCAN), and every value here is for that structure, which DFT didn't relax. The potential has no electric fields, so a polar insulator's LO–TO splitting is missing, and the top of its spectrum may be too low. PET-OMat takes no spins as input, and learned mostly from parallel ones.", "Structure as PET-OMat, and not DFT, relaxed it: {\"group\": \"P4_2/mbc\", \"cell\": {\"a\": 9.121, \"c\": 5.64}, \"sites\": [[\"Cu\", \"4d\", 0, 0.5, 0.25], [\"As\", \"8h\", 0.1541, 0.2149, 0], [\"O\", \"8g\", 0.2144, 0.7144, 0.25], [\"O\", \"8h\", 0.1175, 0.4094, 0]]} Neighbours: Cu has 6 O (4 at 1.95 and 2 at 2.77 Å) [CuO₄ square]. As has 3 O (1 at 1.81 and 2 at 1.85 Å) [AsO₃ trigonal pyramid]. O1 has 2 As at 1.85 Å (125° apart) and 1 Cu at 2.77 Å. O2 has 1 As at 1.81 Å and 2 Cu at 1.95 Å. The shortest Cu–Cu distance is 2.82 Å.", "Stability: no mode is imaginary at the wavevectors that were calculated. Between them the interpolation dips to 21i cm⁻¹ in a few modes, which is probably its own error. But the mode of 11 cm⁻¹ at Γ is within the calculation's noise of zero, and so might be imaginary. A weak instability to a uniform strain can be missed.", "At Γ the optical modes are at 11, 34 (×2), 35, 39 (×2), 43, 47, 50 (×2), 61, 88 (×2), 91, 106 (×2), 108, 111, 112 (×2), 112, 151, 153, 157 (×2), 162, 168 (×2), 170, 187, 194, 223, 226 (×2), 236, 242 (×2), 250 (×2), 275, 294, 347, 350 (×2), 363, 376 (×2), 384 (×2), 397, 409, 415, 425 (×2), 437, 460, 463 (×2), 463, 467, 473 (×2), 487, 487, 488, 513, 524, 528 (×2), 556 (×2), 594, 605, 665 (×2), 679, 685, 724, 727 (×2) and 744 cm⁻¹. No mode elsewhere is higher.", "On the zone's boundary, where a wave doubles the cell, the lowest mode at each point is 18 cm⁻¹ at M, 19 cm⁻¹ at X, 19 cm⁻¹ at Z, 25 cm⁻¹ at A and 26 cm⁻¹ at R. The softest has 41% of its kinetic energy on As, 38% on Cu and 22% on O, and moves the atoms mostly perpendicular to c. Cu moves furthest.", "Branches, with each element's share of their kinetic energy: 44 from 0 to 294 cm⁻¹ (41% As, 36% O, 23% Cu); 32 from 347 to 609 cm⁻¹ (78% O, 17% As); 8 from 665 to 744 cm⁻¹ (89% O, 10% As). The widest gap between them spans 56 cm⁻¹. The lowest gap runs from 294 to 347 cm⁻¹, and the frequency of its upper edge is 1.18 times that of its lower edge.", "The mean frequency is 312 cm⁻¹. By element it is 188 for Cu, 207 for As and 396 for O. At 298 K the root-mean-square displacement along one axis, averaged over all directions, is 0.247 Å for Cu, 0.328 Å for As and 0.341 Å for O. No displacement here counts as a value, and each may be far off, since they rest on the longest waves, which the interpolation makes too soft.", "The zero-point energy is 58.1 meV per atom, and the vibrational free energy, with it, is 14 meV per atom at 298 K, −96 at 600 K and −298 at 1000 K. At 298 K the entropy is 26.7 and the heat capacity at constant volume 19.9 J/(K·mol of atoms), which is 80% of 3R. These leave out anharmonicity, thermal expansion and any part of the electrons or spins.", "Along (ζ, 0, 0), ζ = 0: 0 (×3), 11, 34 (×2), 35, 39 (×2), 43, 47, 50 (×2), 61, 88 (×2), 91, 106 (×2), 108, 111, 112 (×2), 112, 151, 153, 157 (×2), 162, 168 (×2), 170, 187, 194, 223, 226 (×2), 236, 242 (×2), 250 (×2), 275, 294, 347, 350 (×2), 363, 376 (×2), 384 (×2), 397, 408, 415, 425 (×2), 437, 460, 463 (×2), 463, 467, 473 (×2), 487, 487, 488, 513, 524, 528 (×2), 556 (×2), 594, 605, 665 (×2), 679, 686, 724, 727 (×2), 744; ζ = 1/4*: 10, 13, 17, 18, 27, 35, 36, 39, 41, 43, 46, 47, 48, 59, 88 (×2), 95, 106 (×2), 106, 109, 112, 113, 114, 152, 153, 155, 155, 163, 168, 168 (×2), 188, 193, 225, 228, 229, 234, 239, 240, 250, 250, 279, 292, 348, 351, 352, 360, 376 (×2), 384, 384, 399, 407, 416, 423, 426, 435, 460, 462, 463, 463, 468, 472, 477, 487, 487, 487, 514, 522, 529, 529, 555, 556, 595, 603, 667, 668, 679, 683, 725, 727, 731, 743; ζ = 1/2: 19 (×2), 21 (×2), 31 (×2), 37 (×2), 41 (×2), 46 (×2), 52 (×2), 88 (×2), 100 (×2), 106 (×2), 111 (×2), 115 (×2), 152 (×2), 154 (×2), 165 (×2), 168 (×2), 190 (×2), 229 (×2), 233 (×2), 235 (×2), 250 (×2), 286 (×2), 351 (×2), 355 (×2), 376 (×2), 384 (×2), 403 (×2), 420 (×2), 431 (×2), 461 (×2), 463 (×2), 470 (×2), 483 (×2), 487 (×2), 518 (×2), 529 (×2), 555 (×2), 599 (×2), 671 (×2), 678 (×2), 726 (×2), 738 (×2).", "Along (ζ, ζ, 0), ζ = 0: as above; ζ = 1/4*: 13, 15, 21, 24, 27, 33, 34, 35, 39, 43, 47, 48, 50, 57, 88 (×2), 97, 105, 106, 106, 110, 111, 112, 115, 152, 153, 155, 155, 162, 167, 168 (×2), 188, 192, 226, 229, 230, 233, 236, 239, 250, 250, 281, 290, 350, 352, 354, 358, 376 (×2), 383, 384, 400, 406, 418, 425, 425, 433, 461, 462, 462, 463, 469, 473, 478, 486, 487, 487, 515, 521, 528, 529, 555, 556, 596, 602, 666, 671, 678, 683, 726, 730, 731, 741; ζ = 1/2: 18 (×2), 27 (×2), 29 (×2), 34 (×2), 35 (×2), 51 (×2), 54 (×2), 88 (×2), 102 (×2), 106 (×2), 110 (×2), 112 (×2), 152 (×2), 155 (×2), 163 (×2), 168 (×2), 190 (×2), 230 (×2), 232 (×2), 235 (×2), 250 (×2), 284 (×2), 354 (×2), 355 (×2), 376 (×2), 383 (×2), 403 (×2), 425 (×2), 425 (×2), 462 (×2), 462 (×2), 473 (×2), 484 (×2), 487 (×2), 519 (×2), 528 (×2), 556 (×2), 599 (×2), 667 (×2), 683 (×2), 732 (×2), 735 (×2).", "Along (0, 0, ζ), ζ = 0: as above; ζ = 1/4*: 21i, 7 (×2), 35, 36 (×2), 43 (×2), 55 (×2), 59, 65, 80 (×2), 85, 90, 93, 107, 110, 111, 131 (×2), 137 (×2), 141 (×2), 155, 156, 169, 174 (×2), 175, 194, 199, 204 (×2), 224, 230, 231 (×2), 253 (×2), 266, 280, 351, 359 (×2), 369, 372 (×2), 386, 397, 407 (×2), 425, 432 (×2), 440, 458, 460, 469 (×2), 494, 494, 505 (×2), 511, 511 (×2), 518, 523, 535, 554 (×2), 590, 608, 669 (×2), 690, 692, 726 (×2), 736, 739; ζ = 1/2: 19 (×2), 35 (×2), 46 (×2), 50 (×2), 55 (×2), 62 (×2), 97 (×2), 98 (×2), 99 (×2), 111 (×2), 134 (×2), 137 (×2), 158 (×2), 163 (×2), 179 (×2), 181 (×2), 197 (×2), 198 (×2), 232 (×2), 239 (×2), 239 (×2), 245 (×2), 367 (×2), 367 (×2), 373 (×2), 382 (×2), 433 (×2), 438 (×2), 440 (×2), 446 (×2), 474 (×2), 476 (×2), 505 (×2), 517 (×2), 541 (×2), 550 (×2), 568 (×2), 602 (×2), 693 (×2), 708 (×2), 717 (×2), 725 (×2)."], "on_the_method": {"caveats": ["The mode of 11 cm⁻¹ at Γ is within the calculation's noise of zero, and so might be imaginary.", "Stability: no mode is imaginary at the wavevectors that were calculated. Between them the interpolation dips to 21i cm⁻¹ in a few modes, which is probably its own error. But the mode of 11 cm⁻¹ at Γ is within the calculation's noise of zero, and so might be imaginary."]}}, "run_times": {"this_calculation": ["The learned potential PET-OMat, relaxation, and finite-displacement phonons in a supercell (224 atoms, 168 displacements): 67 s on 4 vCPUs (AMD EPYC).", "phonopy, phonon spectrum and thermal properties from given force constants (28 atoms): 1 s on 4 vCPUs (AMD EPYC).", "phonopy, phonon dispersion from given force constants (28 atoms): 1 s on 4 vCPUs (AMD EPYC).", "Together these used 4.6 vCPU-minutes."]}}